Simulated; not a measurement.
{"property": "core-level binding energies and their shifts (XPS)", "surface": "bare NiAl(110)", "species": "S (sulfur atom), adsorbed whole. It is bonded to 2 Al and 2 Ni of the surface.", "structure_from": "r²SCAN+rVV10 in our DFT code relaxed it, after a search with a learned potential. It's the lowest structure found in which the adsorbate stays whole, and its reactions, which may lead lower, weren't searched for. In that functional it lies at -5.09 eV from the clean slab and the free adsorbate.", "series": ["Core levels after adsorption of single atoms on bare NiAl(110), changing the element", "Core levels after adsorption of S on bare silicides and aluminides, changing the compound"], "slab": "The slab was cut from the bulk crystal, with 4 atomic layers. The lowest 2 are held at the bulk's places. Here its cell has 32 Ni, 32 Al and S in all, on 0.92 nm², which makes 1.08 of the added species per nm².", "definition": "A binding energy is the energy that takes one electron out of that atom's core shell, with the other electrons relaxed and the nuclei held, as in the main line of an X-ray photoelectron spectrum (XPS). It counts from the Fermi level. For a shift from a gas, the clean face's work function is added. A shift is this line less the other, so that a positive one is a higher binding energy. Its initial-state part is the change in the depth of the shell's Kohn–Sham level without a hole, and its final-state part is the rest, which is negative where the hole is better screened. Satellites, multiplets and vibrations are left out.", "method": "Plane-wave PAW DFT in VASP 6.6.1, in r²SCAN, RPBE and PBEsol, all on that one structure, with a cutoff of 450 eV, real-space projectors, Gaussian smearing of 0.15 eV, a Γ-centred 3×3 mesh, and the Coulomb kernel cut off across the vacuum. The PAW files are Ni, Al_GW and S_GW. Each energy is the difference of two self-consistent total energies, with and without the hole (ΔSCF). The hole is spherical and has no spin, and the rest of the core is frozen. The runs have no spin. The electron goes to the Fermi level. Our own classical correction, for a charge and its mirror image with the calculated dipole, takes out the repulsion of the hole's periodic images. Charges are Bader's, from critic2, and count the hole's own. They're only a rough guide to a shift, since a hole makes its atom's basin swell, and the border between two atoms of one element moves easily. So a species' gain of Bader electrons overstates what the hole draws from the slab, most of all where its atom is bonded to the surface. A bond here is a distance within about 0.4 Å of the sum of two covalent radii.", "scale": "The calculation gives only differences, so each functional is made to match one measured line of each element, which no shift depends on: S 2p3/2 at 170.2 eV in H2S gas (as given by Jolly, 1980); Ni 2p3/2 at 852.8 eV from the Fermi level in NiAl (as given by Hsu et al., 1988); Al 2p3/2 at 72.7 eV from the Fermi level in aluminium (as given by Preobrajenski et al., 2021).", "known_errors": "Our lab check was on faces of metals, clean and with atoms or small molecules. r²SCAN missed 19 measured shifts of the substrate's own top atoms by 0.07 eV on average, or 20% of their mean size (RPBE by 0.06 eV and PBEsol by 0.06 eV), and by 0.1 at most, and had the right sign in 15 of the 15 of 0.2 eV or more. It missed 34 binding energies by 0.20 eV on average, or 0.05% (RPBE by 0.26 eV and PBEsol by 0.27 eV), and by 0.7 at most. In a change of those from one species or surface to another it missed by 0.29 eV, or 23% of the changes' mean size. That met our own marks. It had no case like this one, with such a species on this sort of substrate, so these values' errors may be larger. The scale of Al is set in a metallic crystal, and carries over to other materials less well. On such scales r²SCAN's binding energies of gases were off from measurements by -0.1 to +0.1 eV for Sn, -1.2 to -0.3 eV for Ti, -1.1 to -0.3 eV for Cr, +0.3 to +0.4 eV for Fe and +0.2 to +0.9 eV for Co (at most 0.3%), and no other element was tested. A distance between such a line and another element's has that error too, and shifts between like compounds should be surer. On the molecules by which we chose the PAW files, r²SCAN's shifts differed on average from those of all-electron PySCF, whose whole core relaxes, by 0.29 eV for S (6%; 6 molecules; 0.05 eV in the final-state part alone), 0.08 eV for Ni (8%; 3 molecules; 0.23 eV in the final-state part alone) and 0.15 eV for Al (6%; 6 molecules; 0.09 eV in the final-state part alone). In tests on Al, Cu or Ru, a line moved by 0.02 eV on average and 0.07 at most with the holes twice as far apart, at the same coverage (6 holes, in PBEsol); by 0.01 eV on average and 0.02 at most with a finer k-mesh (6 holes, in PBEsol); by 0.04 eV on average and 0.14 at most with a cutoff of 600 eV and exact projectors (6 holes, in r²SCAN). At the top of a tall species the holes' distance moved one by 0.11 eV. No thicker slab of a metal was tested. No shift of a surface species from a free molecule was checked against measurements, and such a one also has the error of the face's vacuum level. The lines are for this coverage, and include the field of the species in the other cells. In three PBEsol tests outside metals, a quarter of the coverage moved a line by 0.14 to 0.37 eV, or 14 to 27% of the species' change to the vacuum level. A line also depends on its structure: bonds 0.02 Å shorter moved one molecule's Hf 4f by 0.22 eV.", "substrate": {"about": "Its own lines are of a hole in a supercell of 128 atoms of the bulk crystal, at the slab's calculated lattice. The scales' crystals have lattices of their own, so even a pure metal's line can differ a little from the one that sets its scale.", "binding_energy_eV": {"Ni 2p3/2": {"r²SCAN": 852.87, "RPBE": 852.87, "PBEsol": 852.87}, "Al 2p3/2": {"r²SCAN": 72.42, "RPBE": 72.48, "PBEsol": 72.46}}, "clean_face's_work_function_eV": {"r²SCAN": 4.83, "RPBE": 4.62, "PBEsol": 4.81}, "work_function_with_the_species_in_r²SCAN_eV": 4.9}, "lines": [{"line": "S 2p3/2", "atom": "S1", "which_is": "S, bonded to 2 Ni and 2 Al of the surface", "atoms_like_it_with_itself": 1, "bond_lengths_ang": {"surface Ni": [2.25, 2.25], "surface Al": [2.43, 2.43]}, "height_over_the_clean_face's_outermost_heavy_atom_ang": 1.4, "binding_energy_eV": {"r²SCAN": 161.43, "RPBE": 161.53, "PBEsol": 161.63}, "shifts": [{"from": "free H2S's S bonded to 2 H", "eV": {"r²SCAN": -3.94, "RPBE": -4.05, "PBEsol": -3.76}, "initial-state_part_in_r²SCAN_eV": 0.5, "final-state_part_in_r²SCAN_eV": -4.44}], "in_r²SCAN": {"bader_charge_without_and_with_the_hole_e": [-1.11, -0.81], "species'_gain_of_bader_electrons_with_the_hole": 0.7, "correction_for_the_hole's_images_already_included_eV": 0.0}}, {"line": "Ni 2p3/2", "atom": "Ni2", "which_is": "surface Ni bonded to 6 Al and 3 Ni, and to S of the species", "atoms_like_it_with_itself": 2, "bond_lengths_ang": {"Al": [2.35, 2.43, 2.43, 2.52, 2.58, 2.59], "Ni": [2.71, 2.81, 2.81], "species S": [2.25]}, "height_over_the_clean_face's_outermost_heavy_atom_ang": -0.1, "binding_energy_eV": {"r²SCAN": 852.55, "RPBE": 852.57, "PBEsol": 852.57}, "shifts": [{"from": "the substrate's own line", "eV": {"r²SCAN": -0.32, "RPBE": -0.31, "PBEsol": -0.3}, "initial-state_part_in_r²SCAN_eV": -0.32, "final-state_part_in_r²SCAN_eV": 0.0}], "in_r²SCAN": {"bader_charge_without_and_with_the_hole_e": [-1.35, -0.64], "correction_for_the_hole's_images_already_included_eV": 0.0}}, {"line": "Al 2p3/2", "atom": "Al3", "which_is": "surface Al bonded to 6 Ni and 4 Al, and to S of the species", "atoms_like_it_with_itself": 2, "bond_lengths_ang": {"Ni": [2.46, 2.47, 2.56, 2.56, 2.58, 2.59], "Al": [2.89, 2.91, 2.92, 2.95], "species S": [2.43]}, "height_over_the_clean_face's_outermost_heavy_atom_ang": 0.0, "binding_energy_eV": {"r²SCAN": 72.78, "RPBE": 72.81, "PBEsol": 72.81}, "shifts": [{"from": "the substrate's own line", "eV": {"r²SCAN": 0.35, "RPBE": 0.33, "PBEsol": 0.35}, "initial-state_part_in_r²SCAN_eV": 0.52, "final-state_part_in_r²SCAN_eV": -0.17}], "in_r²SCAN": {"bader_charge_without_and_with_the_hole_e": [1.68, 0.24], "correction_for_the_hole's_images_already_included_eV": 0.0}}], "agreement_of_the_functionals": {"shifts_whose_sign_they_agree_on": 3, "shifts_whose_sign_they_disagree_on": 0, "their_mean_span": "0.11 eV, or 7% of the shifts' mean size"}, "clean_face's_top_atoms'_binding_energies_in_r²SCAN_eV": ["Al bonded to 6 Ni and 4 Al, 0.0 Å deep: 72.25", "Ni bonded to 6 Al and 4 Ni, 0.2 Å deep: 852.50", "Al bonded to 8 Ni and 6 Al, 2.1 Å deep: 72.27", "Ni bonded to 8 Al and 6 Ni, 2.1 Å deep: 852.83"], "structure": {"about": "In Å, with z along the outward normal. The atoms with lines are numbered, and the rest of the species and the slab's nearest atoms follow.", "cell_ang": [[11.43, 0.0, 0.0], [-5.715, 8.082, 0.0], [0.0, 0.0, 18.0]], "atoms": ["S1 0.00 0.00 0.00", "Ni2 1.63 0.00 -1.55", "Al3 0.01 -2.00 -1.38", "Ni -1.63 0.00 -1.55", "Al 2.88 0.00 -3.53", "Al 2.91 -2.05 -1.42", "Al -0.01 2.00 -1.38", "Al 2.92 2.05 -1.43", "Ni 1.41 -4.01 -1.62", "Ni -1.41 -4.01 -1.61", "Al 0.00 0.00 -3.47", "Ni -1.42 -2.01 -3.50", "Ni 1.43 -2.01 -3.51", "Ni 4.34 0.00 -1.62", "Ni 1.42 2.01 -3.50", "Al -2.92 -2.05 -1.43", "Al 0.00 -4.03 -3.53"]}, "run_times": ["the ground state of a slab in VASP, in PBEsol and then RPBE and then r²SCAN (65 atoms): 785 s on 16 vCPUs (AMD EPYC).", "a core hole of a slab in VASP, in PBEsol and then RPBE and then r²SCAN, 3 runs (65 atoms): 859 to 916 s each on 16 vCPUs (AMD EPYC, Intel Xeon)."]}